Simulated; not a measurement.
{"fragment": "N2H4", "formula": "H4N2", "covered_by": "F*, 12 in the cell, or 10.7 a nm²", "face": "Mo(110)", "about": "Part of a network of reactions for the thermal atomic layer deposition of Mo on itself. The slab was cut from the crystal at rev-vdW-DF2's lattice (a = 3.149 Å), and is 6.7 Å thick, with its lowest 50% of atoms held. In rev-vdW-DF2's tests of this slab with Cl, CO and an adatom, a finer k-mesh than the energies' moved an energy of adsorption by up to 0.03 eV (1.5%), a wider cell (where the site was the same) by 0.02 eV (0.8%), and more held layers by 0.02 eV (0.9%), where the percentages are of those energies' mean size. ", "method": "Plane-wave PAW DFT in our DFT code. rev-vdW-DF2 made the structures and vibrations, from starts that learned potentials proposed, and r²SCAN+rVV10, optB88-vdW and RPBE are single points on those structures. optB88-vdW is close kin to rev-vdW-DF2, so their agreement shows little. RPBE has no dispersion, so it binds large fragments too weakly, to the slab and to each other. A star marks what is adsorbed. Energies are electronic, with no zero-point energy unless they say so. PET-MAD ran with D3 dispersion. The slab is Mo64, with its lowest 32 atoms held, in a cell of 1.12 nm² by 22.5 Å, with a dipole correction. Its k-mesh is 2×2 shifted for structures and 3×3 for energies, which are extrapolated from a Gaussian smearing of 0.2 eV. Each energy had a search for lower electronic states. rev-vdW-DF2's also tested for a magnet, and the other methods have spin only where it found one. In a bond or a structure the slab's atoms are marked (s) and the layer's (l), and z is from the slab's highest atom under the layer alone. Atoms count as bonded within 1.22 times the sum of their covalent radii plus 0.1 Å, and hollows of different stacking aren't told apart. Wavenumbers are with the slab held still, so by the reduced mass the stretch of a bond to one of its atoms is too low, by up to about half where that atom is much the lighter. The layer is held still too, so the stretch of a heavy atom's bond to one of its light atoms can be several times too low. The layer's copies are spectators, and whatever the equation names is added to them. Every structure has that same count, which stay whole on the slab but are arranged anew, and its energy is taken against the layer alone, as its own search arranged it, which needn't be the lowest way. What is added can squeeze the spectators into the rest of a small cell, which can cost more than on a wide face at this coverage. Only a metal atom that is added, bare or in a complex, may bond to spectators, and not if one of its ligands is their like. Any other bond to one counts as another species, and so as another step. Whether such a layer would form, or last at a process's temperature, isn't tested here.", "the_layer_alone_in_rev-vdW-DF2": {"copies_by_their_bonds": {"F to 3 Mo": 8, "F to 2 Mo": 4}}, "known_errors": ["Against 9 binding energies of H, O and small molecules on Ru, Rh and Ir, derived from measurements, the mean absolute error was 0.33 eV (29% of the mean size) in rev-vdW-DF2, 0.49 (43%) in r²SCAN+rVV10, 0.33 (29%) in optB88-vdW and 0.29 (25%) in RPBE. In rev-vdW-DF2, all of them were too strong. RPBE's error is mostly that of NH₃ and two alkanes, which it binds too weakly or not at all. In rev-vdW-DF2, 7 differences between them of over 0.2 eV (0.61 on average) were 25% off, and 100% had the right sign. So rev-vdW-DF2 missed our pass mark (0.2 eV and 25%, with differences under 50% off and 85% right in sign). Trends between faces are barely tested. No measured case had a halogen, a precursor or a large ligand, or was on Mo or a compound.", "That check is of clean faces. Among spectators only two values were checked, water's binding among O on Ru and CO's barrier to burning among O on Rh (with 0.44 of a layer, against the measured 0.5), and the mean absolute error was 0.18 eV (20% of the mean size) in rev-vdW-DF2, 0.33 (37%) in r²SCAN+rVV10, 0.18 (21%) in optB88-vdW and 0.27 (30%) in RPBE. These are too few for a pass.", "A lower arrangement may exist. A fragment that is no step's reactant has seldom had such a start.", "Of 161 random states and tops on covered faces, a search twice as long from another seed found one lower by over 0.1 eV for 29 (18%), by 1.12 eV at most, and only a higher one for 25. It found one for 1 of the 2 that had none.", "In 14 random cases with no spin in the narrower cells, VASP's r²SCAN+rVV10 gave the saddles' heights over their two ends within 0.008 eV of this program's on average (1.0% of their mean size), and 0.04 eV at worst."], "search": "The learned potential PET-MAD relaxed 56 starts, and then 32 changes to the lowest. Another learned potential relaxed the lowest again. DFT relaxed 5 of the proposed structures.", "reaction": "N2H4(g) → N2H4*", "its_energy_eV": {"covered": {"rev-vdW-DF2": -2.18, "r²SCAN+rVV10": -2.16, "optB88-vdW": -2.18, "RPBE": -1.35, "range": "0.83 eV, 42% of their mean size (0.02 eV without RPBE)", "signs": "agree"}, "clean": {"rev-vdW-DF2": -1.73, "r²SCAN+rVV10": -1.88, "optB88-vdW": -1.71, "RPBE": -0.91}}, "rise_from_the_clean_face_eV": {"rev-vdW-DF2": -0.44, "r²SCAN+rVV10": -0.28, "optB88-vdW": -0.47, "RPBE": -0.44, "range": "0.19 eV, 47% of their mean size (0.19 eV without RPBE)", "signs": "agree"}, "in_rev-vdW-DF2": {"bonded": "N to 1 Mo (×2)", "bonded_on_the_clean_face": "N to 1 Mo (×2)", "bonds_to_the_slab_Å": {"N1–Mo(s)": [2.26], "N4–Mo(s)": [2.3]}, "own_bonds_Å": {"N1–H2": 1.03, "N1–H3": 1.03, "N1–N4": 1.46, "N4–H5": 1.03, "N4–H6": 1.03}, "bader_charge_e": 0.27, "bader_charges_e": {"N1": -0.74, "H2": 0.45, "H3": 0.42, "N4": -0.71, "H5": 0.41, "H6": 0.44}, "work_function_eV": {"the_layer_alone": 5.59, "with_it": 4.83}, "wavenumbers_cm-1": "188 216 232 326 409 561 611 959 1101 1127 1151 1360 1551 1578 3247 3295 3368 3382", "to_the_nearest_spectators_Å": ["H2–F(l) 1.88", "H6–F(l) 2.10", "H6–F(l) 2.28"], "structure_Å": "N1 0.00 0.00 2.08; H2 0.23 0.94 2.44; H3 0.51 -0.72 2.61; N4 -1.44 -0.22 2.17; H5 -1.87 0.47 2.80; H6 -1.62 -1.17 2.54; Mo(s) 0.27 0.06 -0.16; Mo(s) -2.39 0.05 0.10; F(l) 0.61 2.62 1.70; F(l) -2.91 -2.55 1.62; F(l) -0.27 -2.71 1.55"}, "run_times": ["a search for a fragment's layers with the learned potential PET-MAD (90 atoms): 5,253 s on 16 vCPUs (AMD EPYC).", "anneals by molecular dynamics, and relaxations with a learned potential, and not DFT (76 atoms): 202 s on one shared H100.", "relaxations with a learned potential, and not DFT, 2 runs (76 to 82 atoms): 2 to 3 s each on one shared H100.", "rev-vdW-DF2 relaxation of a slab in our DFT code, 10 runs (76 to 82 atoms): 44 to 238 s each on 16 vCPUs (AMD EPYC, Intel Xeon).", "rev-vdW-DF2 single point on a slab in our DFT code, with a search for lower electronic states, 3 runs (76 to 82 atoms): 23 to 399 s each on 16 vCPUs (AMD EPYC).", "a search for a fragment's poses with the learned potential PET-MAD (70 atoms): 176 s on 16 vCPUs (AMD EPYC).", "a search for a fragment's poses among spectators with the learned potential PET-MAD (82 atoms): 211 s on 16 vCPUs (AMD EPYC).", "r²SCAN+rVV10 single point on a slab in our DFT code, with a search for lower electronic states, 2 runs (76 to 82 atoms): 183 to 346 s each on 16 vCPUs (Intel Xeon).", "optB88-vdW single point on a slab in our DFT code, with a search for lower electronic states, 2 runs (76 to 82 atoms): 45 to 54 s each on 16 vCPUs (AMD EPYC, Intel Xeon).", "RPBE single point on a slab in our DFT code, with a search for lower electronic states, 2 runs (76 to 82 atoms): 31 to 91 s each on 16 vCPUs (AMD EPYC, Intel Xeon).", "rev-vdW-DF2 force constants of an adsorbate by finite differences in our DFT code (82 atoms): 735 s on 16 vCPUs (Intel Xeon)."]}